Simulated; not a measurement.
{"formula": "MgFeGe2", "space_group": "Cmcm", "property": "magnetic ground state among collinear orders", "method": {"name": "r²SCAN", "program": "dft", "known_error": "On metals of V to Ni other than oxides and halides in our tests, it told rightly whether a magnet has a net moment or is an antiferromagnet in 82 of 96, made strong magnets' net moments 14% too large on average, and gave moments to 13 of 22 that have no magnetic order. Its competing phases and elements may have used any of our builds. Put on one zero, their energies agreed within 0.13 meV per atom in nine of ten, but about one magnetic run in fifty ended in another state."}, "notes": ["The moments are spins alone, and a site's is that within a sphere whose radius is about 0.4 of its atom's shortest bond.", "r²SCAN puts the magnetic metals Cr, Fe and Co too low in energy beside many of their compounds, so one that has been made can seem unstable, most of all where that element is among its competing phases.", "Plain r²SCAN's moments in the antiferromagnetic metals that we tested were about right where the measured ones are large, but 1 to 2 μB too high where those are about 2 μB or less. Plain r²SCAN also gives moments, small or large, to many metals that have no magnetic order."], "caution": "Some of these results are doubtful; see the notes after them.", "structure": {"cell": {"a": 3.44, "b": 9.592, "c": 7.56}, "sites": [["Mg", "4c", 0, 0.0563, 0.25], ["Fe", "4c", 0, 0.7789, 0.25], ["Ge", "8f", 0, 0.3534, 0.0399]], "relaxed_in": "r²SCAN", "starting_structure": "a calculated one from the Alexandria database"}, "values": {"magnetic_order": "antiferromagnetic", "kind_of_order_is_decided_in_this_method": true, "net_moment_μB_per_formula_unit": 0.0, "site_moments_μB": {"Fe": [1.6, -1.6]}, "list_of_orders": [{"order": "the ground state's order (spins opposed in none of the Fe–Fe pairs at 3.45 Å, none at 4.19 Å and all at 5.10 Å)", "energy_meV_per_magnetic_atom": -27}, {"order": "spins opposed in none of the Fe–Fe pairs at 3.45 Å, half at 4.19 Å and all at 5.10 Å", "energy_meV_per_magnetic_atom": -0.4}, {"order": "parallel spins", "energy_meV_per_magnetic_atom": 0}, {"order": "spins opposed in none of the Fe–Fe pairs at 3.45 Å, all at 4.19 Å and none at 5.10 Å", "energy_meV_per_magnetic_atom": 2.0}, {"order": "spins opposed in all of the Fe–Fe pairs at 3.45 Å, half at 4.19 Å and half at 5.10 Å", "energy_meV_per_magnetic_atom": 61}]}, "ground_state": {"method": "r²SCAN", "program": "dft", "energy_above_hull_meV_per_atom": 155}, "notes_on_the_results": {"notes": ["By their coarse meshes of k-points, the list's energies can be several meV off.", "Spins are parallel out to 4.19 Å, and opposed in all of the Fe–Fe pairs at 5.10 Å and in all at 5.68 Å. The spins form alternating (010) layers, 4.8 Å apart.", "This is the lowest state found from 17 collinear starts. The list's distances and energies, per Fe, are from rougher runs with fewer k-points, on the structure relaxed from parallel spins. With the two compared states relaxed and with the full k-points, this state lies 32 meV per Fe below parallel spins. The list leaves out further states, from +7.5 up."]}}